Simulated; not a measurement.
{"formula": "LaCuMnSe3", "space_group": "P2_1/m", "property": "lattice thermal conductivity", "of": {"temperature_K": 600}, "method": {"name": "the phonons' Boltzmann equation with three-phonon, four-phonon and isotope scattering but none by spins, and wave-like tunnelling between branches, on forces from r²SCAN", "program": "The DFT code, phono3py 4.13 and FourPhonon 1.3, with our own scripts for the force constants", "known_error": "In our tests near 300 K, some in PBEsol, crystals that were too anharmonic for this method or had imaginary modes came out at 0.3 to 4 times the measured value."}, "notes": ["The crystal is taken as perfectly ordered, and any mixing of its elements on one kind of site, as in a solid solution, would usually lower the conductivity, and greatly if their masses differ widely.", "An element's sites are numbered in the order in which the structure lists them.", "Wavevectors q are in the reciprocal axes of the conventional cell.", "The remaining notes are on the crystal's structure and ground state.", "r²SCAN can choose the wrong magnetic order, or give one to a crystal that really has none."], "caution": "Some of these results are doubtful; see the notes after them.", "structure": {"cell": {"a": 7.999, "b": 4.011, "c": 8.756, "beta": 103.53}, "sites": [["La", "2e", 0.1911, 0.25, 0.244], ["Cu", "2e", 0.0772, 0.25, 0.5791], ["Mn", "2e", 0.6646, 0.25, 0.1546], ["Se", "2e", 0.1014, 0.25, 0.8641], ["Se", "2e", 0.5657, 0.25, 0.8433], ["Se", "2e", 0.7589, 0.25, 0.4765]], "relaxed_in": "r²SCAN", "starting_structure": "a calculated one from the Alexandria database"}, "values": {"conductivity_W_per_m_K": null}, "ground_state": {"method": "r²SCAN", "program": "dft", "energy_above_hull_meV_per_atom": 24, "magnetic_order": "antiferromagnetic"}, "notes_on_the_results": {"notes": ["The conductivity isn't settled, since in displacements as large as thermal motion's at 600 K the cubic forces are 30.4% of the harmonic ones, and we trust force constants of the lattice at rest only up to 30%. The fitted force constants give no imaginary phonon.", "Its phonons' widths are on average 11.7% of their frequencies, where we trust this perturbation theory only up to 8%. The solution itself came to 0.77 W/(m K), as a mean over directions. That and the figures below may be far off, and count as no values. In our tests, crystals that were too anharmonic mostly came out at 0.4 to 0.9 times their measured conductivities, but CuI at 4 times. The force constants were fitted to the forces in 58 randomly displaced supercells, with Born charges found by perturbation theory with PBEsol+U, on the crystal as relaxed in that, with a U of 3.9 eV on Mn.", "By direction, the solution came to 0.61 W/(m K) along a, 0.98 along b and 0.76 along c, and its principal values are 0.57, 0.77 and 0.98. The lowest lies 12° from the normal to b and c.", "The forces are those of the antiferromagnetic state that was calculated, at 0 K. Its spins then have less symmetry than the crystal, so the fit averages the force constants over their domains, and misses the harmonic forces by 0.6%. Heat that the spins carry is left out, and so is their scattering of phonons. That scattering would lower the lattice's part, above all where the spins are disordered. In our test at 300 K, MnF₂, MnO and MnTe, and NiO and Fe₂O₃ with a U, came out at 0.7 to 1.4 times their measured conductivities, but Cr₂O₃ at 3.4 times.", "The heat capacity is 1.80 MJ/(m³ K). In displacements as large as classical thermal motion's, the cubic forces are 30% of the harmonic ones. The strongest bonds set that figure, which says little of a loosely held atom. Over all the modes, most of which carry little heat, the phonons' widths are on average 11.7% of their frequencies. Four-phonon collisions make 15% of the scattering of those that carry the heat.", "Half of the heat is carried by phonons below 34 cm⁻¹, and nine tenths below 96, in a spectrum that reaches 205. Half is carried by free paths of over 8.7 nm, in modes that hold 0.59% of the heat capacity. Half is carried by phonons that are faster than 2.0 km/s, and half by those that live longer than 3.8 ps. These medians follow whichever modes still carry the heat, so more scattering can raise them.", "By frequency, in steps of 20 cm⁻¹ from zero, the shares of the heat are 21, 37, 19, 10, 4, 4 and 2%, with 3% above 140. By branch, counted from the lowest at each wavevector, the first 6 carry 27, 24, 25, 4, 2 and 2%, and the other 30 together 16%.", "These are the 8 modes with the largest shares of the heat on this mesh of 735 wavevectors, each with its number of equivalent wavevectors, its frequency, speed and lifetime, and their joint share: branch 1 at q = (0, 0, 1/7), ×2, 12 cm⁻¹, 2.2 km/s, 65 ps, 4.3%; branch 3 at q = (1/7, 0, −1/7), ×2, 30 cm⁻¹, 4.0 km/s, 17 ps, 4.0%; branch 3 at q = (0, 1/15, 0), ×2, 25 cm⁻¹, 4.5 km/s, 12 ps, 3.3%; branch 3 at q = (0, 1/15, 1/7), ×4, 33 cm⁻¹, 4.1 km/s, 7.7 ps, 3.2%; branch 2 at q = (0, 0, 1/7), ×2, 13 cm⁻¹, 2.3 km/s, 39 ps, 2.8%; branch 1 at q = (1/7, 0, 0), ×2, 13 cm⁻¹, 2.1 km/s, 35 ps, 2.5%; branch 3 at q = (1/7, 0, 0), ×2, 20 cm⁻¹, 3.0 km/s, 16 ps, 2.3%; branch 3 at q = (0, 0, 1/7), ×2, 23 cm⁻¹, 4.0 km/s, 9.0 ps, 2.0%. The modes nearest Γ also stand for the longer waves that the mesh misses, so their shares, and those of the lowest frequencies, depend on the mesh. The four-phonon rates are sampled at random, so the lifetime and share of a mode that is scattered mostly that way can be far off.", "It would be 14% higher without four-phonon scattering, the same with one isotope of each element, and the same by relaxation times. Tunnelling between modes gives 33% of it, or 0.26 W/(m K), which is left out of the shares of the heat above. Our own correction for the longest sound waves, which phono3py's mesh samples poorly, gives 10% of the conductivity. In grains of 100 nm, whose walls scatter every phonon, it is 0.68 W/(m K), or 88% as much. That includes 0.26 W/(m K) of tunnelling, which was calculated again with the walls' scattering added to the modes' widths. Of the heat in those grains, tunnelling aside, half is carried below 39 cm⁻¹ and nine tenths below 106, and the lowest three branches carry 71%. With tunnelling, the conductivity within such a grain is 0.53 W/(m K) along a, 0.91 along b and 0.63 along c. Tunnelling isn't calculated again for the mean values without four-phonon scattering and with one isotope of each element, but is held at 0.26 W/(m K).", "By the fitted force constants, the lowest optical mode at Γ is 52 cm⁻¹, moving the atoms mostly along a, with 44% of its kinetic energy on Se (33% on Se3), 37% on Cu and 15% on La; and the lowest mode of the waves that double the cell, at q = (1/2, 0, 1/2), is 25 cm⁻¹, with 55% of its kinetic energy on Se (35% on Se3 and 16% on Se2) and 31% on Cu. Under 40 cm⁻¹ the fit can be off by tens of cm⁻¹, and can hide a weak instability. A mode can be low because its atoms are heavy, so these shares needn't show which atom is held most loosely.", "At 600 K its phonons are strongly damped. Heat then also shifts their frequencies, which is left out, and can change the value by a third or more.", "A separate calculation of its harmonic spectrum, by frozen waves, found no imaginary mode at its own wavevectors.", "The remaining notes are on the crystal's structure and ground state.", "Without a U, the gap in r²SCAN of a compound with moments on an open d shell can be several times too narrow."]}, "run_times": {"this_property": ["Drawing of randomly displaced supercells: 2 s on 4 vCPUs (AMD EPYC).", "r²SCAN single point, 62 runs (spin-polarised): from 34 s (72 atoms, 4 k-points) to 3.5 min (120 atoms, 2×2×2 k-mesh) on 16 vCPUs (AMD EPYC), summing to 86 min.", "PBEsol+U single point, 3 runs (24 atoms, spin-polarised): from 9 s (3×3×3 k-mesh) to 39 s (80 k-points) on 16 vCPUs (AMD EPYC), summing to 87 s.", "PBEsol+U relaxation (24 atoms, 36 k-points, spin-polarised, 5 steps): 35 s on 16 vCPUs (AMD EPYC).", "PBEsol+U single point with band energies, 2 runs (24 atoms, 80 k-points, spin-polarised): 44 s (bands at 14 k-points) and 2.2 min (bands at 144 k-points) on 16 vCPUs (AMD EPYC).", "PBEsol+U DFPT permittivity and Born charges with their ground state (24 atoms, 48 k-points, further k-points of its own for the field's response, spin-polarised): 10 min on 16 vCPUs (AMD EPYC).", "phono3py and FourPhonon, phonon Boltzmann transport with three-phonon scattering and randomly sampled four-phonon processes, after a fit of force constants to given forces (12 atoms, 735 three-phonon q-points): 4.3 min on 16 vCPUs (AMD EPYC).", "Together these used 28 vCPU-hours."]}}